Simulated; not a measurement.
{"material": "amorphous Ge₂₂As₁₉Se₃₁Te₂₈", "family": "infrared chalcogenide glasses", "design": {"base": "Ge", "second": "Te", "second_percent": 28, "third": "Se", "third_percent": 31, "fourth": "As", "fourth_percent": 19}, "nominal_atomic_percent": {"As": 19.0, "Ge": 22.0, "Se": 31.0, "Te": 28.0}, "method": "One cell of this glass, which learned potentials quenched from the melt and DFT then relaxed. One cell's values scatter about the glass's. The melts were cooled under a load, which was chosen to bring six trial glasses near their measured densities. So fast a quench leaves more disorder than a real glass has, and the composition may really crystallise or unmix. VASP then calculated the cells in r²SCAN+rVV10 at one k-point, without spin. A learned potential proposes how the ions follow a strain or a field, and directions in which it slides are pinned. That can leave one cell's modulus a fifth too high. The moduli are Voigt's averages, an upper bound. Neighbours are counted within 0.4 Å of the sum of their covalent radii but not across four-membered rings, and their means are over the atoms. The mean bond length averages each kind of bond's median. The formation energy is from the elements' crystals and molecules, with no correction. The electrons' responses are plain r²SCAN's. The spectrum is of independent electrons on a finer mesh, with the empty bands raised by HSE06's shift. Tauc's line is fitted where α is 100,000 to 400,000 per cm. The index is at 1550 nm, from that spectrum alone. The index leaves out the defects' absorption, below the Tauc gap or under 0.25 eV in r²SCAN. A nearly gapless cell's index can be a fifth from the others'.", "check_against_measurements": {"summary": "Against measurements on chalcogenide films and glasses, this method's mean error, and its root-mean-square error in a change, were: density 3% low and 4% (32 cases, and 1 with no value); Young's modulus 14% low and 20% (32 cases); index 7% high and 11% (18 cases); dielectric constant κ 4% high and 24% (8 cases, and 2 with no value); Tauc gap 22% low and 29% (27 cases). Over amorphous materials of all sorts, they were 1% high and 2% for 50 bond lengths, and 1% high and 13% for 53 coordination numbers. Between like materials the Tauc gap did no better than predicting no change. There were too few cases to judge dielectric constant κ. No formation energy or thermal conductivity was compared.", "properties": {"density": {"bar": "met", "least_change_taken_as_resolved": "10%"}, "Young's modulus": {"bar": "missed, with an error in a change of 20%, against a bar of 13% and 44% for predicting no change", "least_change_taken_as_resolved": "22%"}, "refractive index": {"bar": "missed, with an error in a change of 11%, against a bar of 3.5% and 22% for predicting no change", "least_change_taken_as_resolved": "13%"}, "mean bond length": {"bar": "missed, with an error in a change of 2.7% among films, against a bar of 2% and 22% for predicting no change", "least_change_taken_as_resolved": "4%"}, "mean coordination number": {"bar": "missed, with an error in a change of 13% (15% among films), against a bar of 10% and 69% for predicting no change", "least_change_taken_as_resolved": "17%"}}, "failed": {"Tauc gap, between like materials": "an error in a change of 29%, against a bar of 9% and 24% for predicting no change"}}, "atoms_in_the_cell": {"As": 18, "Ge": 21, "Se": 30, "Te": 27}, "density_g_per_cm3": 4.913, "youngs_modulus_gpa": 20.756, "mean_coordination": 2.625, "mean_bond_length_angstrom": 2.51, "formation_energy_ev_per_atom": -0.04, "static_dielectric_constant": 15.442, "refractive_index": 3.397, "tauc_gap_ev": 1.075, "bulk_modulus_gpa": 15.859, "shear_modulus_gpa": 8.096, "electronic_dielectric_constant": 10.871, "hse06_gap_between_levels_at_gamma_ev": 0.882, "failures": [], "structure_from_the_learned_potential": {"cubic_cell_side_angstrom": 14.32, "positions_angstrom": {"As": [[8.108, 0.785, 3.935], [1.766, 12.475, 13.8], [7.119, 10.242, 1.154], [5.89, 4.02, 2.815], [4.444, 6.462, 0.114], [7.964, 10.064, 5.998], [13.172, 10.398, 13.753], [10.899, 9.36, 14.235], [9.488, 13.489, 10.57], [2.296, 6.066, 4.481], [11.128, 1.346, 0.751], [4.855, 5.237, 12.323], [4.733, 12.821, 9.387], [10.52, 0.115, 3.644], [3.845, 8.494, 10.988], [13.504, 13.738, 8.64], [0.905, 7.236, 6.16], [13.822, 1.097, 6.834]], "Ge": [[8.313, 6.742, 2.474], [0.009, 6.476, 10.343], [11.733, 5.052, 2.665], [8.074, 0.593, 6.366], [3.232, 10.979, 6.41], [4.157, 13.107, 13.404], [2.318, 2.825, 3.093], [13.715, 8.107, 3.123], [3.277, 0.28, 10.362], [10.681, 9.599, 2.4], [11.574, 4.428, 12.466], [8.09, 3.296, 3.688], [10.274, 11.321, 11.577], [4.286, 11.713, 2.669], [13.78, 3.298, 8.134], [10.64, 11.982, 7.41], [10.552, 7.325, 10.322], [10.587, 3.038, 6.101], [7.307, 5.18, 9.844], [10.167, 1.308, 12.806], [5.554, 2.957, 8.631]], "Se": [[9.886, 1.398, 7.667], [10.032, 7.703, 3.794], [8.271, 14.221, 12.552], [4.239, 0.941, 12.427], [9.758, 11.468, 13.902], [5.867, 1.114, 7.164], [12.624, 10.991, 11.473], [9.407, 3.507, 12.456], [11.659, 2.219, 4.148], [2.755, 11.69, 8.649], [9.46, 5.665, 9.0], [10.181, 9.641, 6.678], [5.826, 5.21, 7.957], [0.689, 4.411, 3.835], [9.215, 4.562, 1.784], [13.062, 6.993, 5.133], [11.443, 12.919, 5.227], [12.787, 10.303, 3.258], [12.041, 4.562, 7.122], [8.753, 4.48, 5.624], [10.947, 6.716, 12.607], [12.768, 6.952, 1.258], [7.939, 8.026, 0.51], [1.02, 11.011, 5.495], [7.107, 2.859, 10.392], [3.184, 6.191, 10.916], [11.484, 0.444, 11.01], [5.337, 9.557, 2.64], [12.52, 7.682, 9.102], [6.776, 6.547, 11.694]], "Te": [[1.94, 0.725, 6.101], [4.233, 8.89, 13.576], [0.776, 0.568, 0.091], [3.061, 2.575, 9.22], [8.891, 9.348, 10.567], [6.445, 9.072, 8.056], [6.162, 6.391, 3.889], [1.399, 9.504, 10.811], [1.994, 8.2, 2.938], [8.837, 11.345, 2.963], [12.667, 13.544, 0.616], [1.209, 0.511, 3.377], [1.261, 5.318, 7.947], [1.97, 5.557, 0.265], [4.435, 2.837, 4.623], [13.51, 3.688, 10.825], [5.574, 13.471, 1.237], [4.265, 8.589, 6.431], [0.225, 8.193, 12.986], [5.366, 11.574, 11.629], [1.808, 11.412, 1.858], [7.871, 12.423, 7.293], [0.758, 13.999, 10.757], [13.781, 11.34, 7.545], [12.707, 3.467, 0.493], [3.039, 3.072, 0.59], [4.635, 12.719, 5.038]]}}, "structure_relaxed_by_dft": {"cubic_cell_side_angstrom": 14.32, "positions_angstrom": {"As": [[8.103, 0.819, 3.918], [1.748, 12.566, 13.83], [7.102, 10.217, 1.11], [5.871, 4.041, 2.899], [4.423, 6.361, 0.053], [7.997, 10.012, 5.983], [13.181, 10.327, 13.718], [10.847, 9.383, 14.223], [9.589, 13.516, 10.47], [2.287, 6.097, 4.536], [11.028, 1.299, 0.7], [4.886, 5.24, 12.182], [4.816, 12.842, 9.434], [10.513, 0.182, 3.594], [3.793, 8.508, 11.003], [13.525, 13.61, 8.706], [0.876, 7.246, 6.21], [13.817, 0.892, 6.842]], "Ge": [[8.359, 6.762, 2.476], [14.278, 6.42, 10.222], [11.713, 4.924, 2.796], [8.02, 0.535, 6.363], [3.244, 11.012, 6.434], [4.143, 13.188, 13.445], [2.338, 2.791, 3.217], [13.634, 8.042, 3.135], [3.324, 0.298, 10.362], [10.663, 9.668, 2.393], [11.88, 4.606, 12.508], [8.084, 3.316, 3.725], [10.281, 11.412, 11.599], [4.296, 11.656, 2.678], [13.841, 3.106, 8.143], [10.527, 12.088, 7.442], [10.544, 7.491, 10.167], [10.579, 2.975, 6.216], [7.328, 5.36, 9.713], [10.241, 1.458, 12.675], [5.615, 2.986, 8.67]], "Se": [[9.834, 1.273, 7.696], [9.964, 7.823, 3.83], [8.341, 0.027, 12.39], [4.252, 0.996, 12.435], [9.73, 11.543, 13.92], [5.849, 1.036, 7.307], [12.639, 11.089, 11.486], [9.658, 3.698, 12.341], [11.727, 2.158, 4.31], [2.815, 11.71, 8.684], [9.292, 6.115, 8.672], [10.224, 9.703, 6.734], [5.742, 5.229, 7.909], [0.707, 4.405, 3.887], [9.229, 4.548, 1.79], [13.022, 7.004, 5.209], [11.062, 12.684, 5.031], [12.801, 10.29, 3.25], [12.002, 4.427, 7.337], [8.777, 4.444, 5.687], [10.731, 6.802, 12.382], [12.634, 6.842, 1.331], [7.929, 7.995, 0.492], [1.006, 11.105, 5.52], [7.301, 3.041, 10.32], [3.141, 6.201, 10.87], [11.563, 0.555, 10.901], [5.343, 9.505, 2.652], [12.523, 7.77, 8.958], [6.731, 6.678, 11.586]], "Te": [[1.996, 0.646, 6.212], [4.093, 8.81, 13.63], [0.725, 0.626, 0.248], [3.11, 2.644, 9.303], [8.871, 9.505, 10.506], [6.445, 9.097, 8.06], [6.254, 6.408, 3.951], [1.322, 9.415, 10.772], [1.915, 8.098, 2.879], [8.78, 11.404, 2.923], [12.615, 13.527, 0.582], [1.294, 0.441, 3.469], [1.229, 5.231, 7.887], [1.974, 5.347, 0.056], [4.435, 2.908, 4.777], [13.732, 3.591, 10.771], [5.611, 13.401, 1.257], [4.208, 8.584, 6.485], [0.085, 8.07, 12.879], [5.326, 11.59, 11.71], [1.849, 11.323, 1.777], [7.729, 12.372, 7.276], [0.854, 13.838, 10.763], [13.879, 11.214, 7.632], [12.718, 3.285, 0.805], [3.105, 2.96, 0.723], [4.666, 12.73, 5.02]]}}, "run_times": ["melt and quench on a learned NEP in LAMMPS, and an anneal on PET-MAD-S 1.6, 6 runs (96 to 104 atoms): 767 to 1,018 s each on 4 vCPUs (AMD EPYC).", "r²SCAN+rVV10 relaxation in VASP, 6 runs (96 to 104 atoms): 471 to 1,469 s each on 16 vCPUs (AMD EPYC, Intel Xeon).", "r²SCAN response to a field in VASP, 4 runs (96 to 104 atoms): 1,263 to 3,302 s each on 16 vCPUs (AMD EPYC, Intel Xeon).", "r²SCAN+rVV10 force constants in VASP, 4 runs (96 to 104 atoms): 574 to 820 s each on 16 vCPUs (AMD EPYC, Intel Xeon).", "r²SCAN+rVV10 elastic constants in VASP, 6 runs (96 to 104 atoms): 778 to 2,311 s each on 16 vCPUs (AMD EPYC, Intel Xeon).", "HSE06 levels in VASP, 4 runs (96 to 104 atoms): 225 to 316 s each on 16 vCPUs (AMD EPYC, Intel Xeon).", "r²SCAN optical spectrum in VASP, 4 runs (96 to 104 atoms): 353 to 830 s each on 16 vCPUs (AMD EPYC)."]}